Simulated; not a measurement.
{"material": "amorphous SiO₂/largely crystalline HfO₂ with an oxide layer of 50% Mg and 50% Nb", "family": "dipole layers between amorphous silica and largely crystalline hafnia", "design": {"dopant": "Nb", "codopant": "Mg", "share": 50}, "added_cations_1e14_per_cm2": {"Mg": 3.63, "Nb": 3.63}, "method": "Learned potentials made this structure. NEP89 quenched the two films, and PET-MAD relaxed them, and then, with every mass set to 25 u, melted the middle of the stack at 5000 K, held it at 3200 K for 4.5 ps, cooled it to 1400 K in 9 ps and then to 100 K, and relaxed it. r²SCAN at 500 eV (PAW, Γ point, dipole correction) then relaxed it for up to 12 steps, towards 0.12 eV/Å. Atoms tagged 0 stayed where the potentials put them, and those tagged 2 moved as one body. The undoped stacks' and crystalline oxides' values were calculated beforehand in the DFT code, with the same PAW files. A threshold shift is the vacuum step of a blank, which is the same stack with a layer of HfO₂, less this stack's.", "check_against_measurements": "This method missed its check: for six elements, differences between mean shifts were 0.32 V off, where 0.25 was allowed and predicting no change gives 0.44. That supports a large change's direction, and not its size. The other quantities are unchecked. No measured shift was compared for Nb.", "limits": "There is no silicon channel, gate metal or fixed charge, and the layer was put at the interface by hand. The potentials have no explicit long-range electrostatics. PET-MAD's energies favour large dipoles more than r²SCAN's do, so it probably exaggerates differences between layers. The slab's free faces can set its gap. The melt's height is fixed by an assumed volume for each oxide, which the added thickness mostly repeats.", "note": "This is one small glass. Its step scatters from glass to glass by 0.6 to 1.2 V, depending on the layer, so only the mean of many is a prediction. A state's shares are as the DFT code divides it among the atoms, and another division would give other shares.", "zero_of_the_shifts": "The blank only adds HfO₂ to HfO₂, which should shift nothing, yet its vacuum step lies 0.26 ± 0.05 V from that of the stack with no layer, for an unknown cause. So the zero of these shifts is unsure by about that much, and those from the blank were mostly more negative than the measured ones. This layer's mean shift is negative from the blank and positive from the stack with no layer, so the calculation doesn't show which way it moves a threshold.", "threshold_shift_of_all_cells_V": {"mean": -0.062, "standard_error": 0.082, "cells": 128, "mean_from_the_stack_with_no_layer": 0.203}, "r2SCAN": {"vacuum_step_hafnia_less_silica_eV": -1.868, "slab_gap_eV": 1.88, "highest_filled_state_shares": {"O": 0.94, "Si": 0.06, "Hf": 0.0, "Mg": 0.0, "Nb": 0.0}, "lowest_empty_state_shares": {"O": 0.33, "Si": 0.01, "Hf": 0.07, "Mg": 0.01, "Nb": 0.59}, "threshold_shift_V": 0.208, "largest_force_left_eV_per_angstrom": 0.057, "dopants": {"Mg": {"effective_coordination_number": 4.58, "oxygen_bond_angstrom": 2.038, "share_of_its_oxygens_on_Si": 0.21, "share_of_its_oxygens_on_Hf": 0.63}, "Nb": {"effective_coordination_number": 4.29, "oxygen_bond_angstrom": 1.891, "share_of_its_oxygens_on_Si": 0.28, "share_of_its_oxygens_on_Hf": 0.5}}, "Si_O_Si_bridges": 43, "oxygens_on_one_Si": 10, "O_O_bonds": 0}, "structure_from_the_learned_potentials": {"cell_angstrom": [10.5, 10.5, 29.0], "elements": "O O O O O O Si O O O O Si O Si O O O O O O Si Si O O O Si O O Si Si O O Si O O O Si Si O O O Si O Si O Si O O O O O Si Si Si O O Si Si O Si O Si O Si O O O Si O O O Si O Hf Hf O O Hf O Hf Hf O O Hf O O Hf O O O O O Hf Hf Hf O O O O O O Hf O Hf O O O Hf O Hf O Hf Hf Hf O O Hf O O O O O O Hf O O O O O O O O Hf O O O Hf Hf O O Hf Hf O O O O O O O Mg O O Mg O Mg O Nb Nb O O Nb O O O Mg Nb", "tags": "0111001010010010101010111001010000101100101101000110011100100100110111011222112211222222211111112221222212221112211111212111122211211221212221111111111111111111111111", "positions_angstrom": [[5.513, 0.102, 5.598], [9.591, 0.507, 9.727], [8.171, 6.927, 12.066], [8.216, 9.435, 11.374], [1.048, 9.253, 6.361], [4.401, 6.578, 8.486], [4.422, 3.743, 9.814], [0.268, 1.223, 5.556], [6.613, 3.236, 13.361], [9.171, 1.807, 7.542], [7.974, 6.078, 5.428], [6.216, 1.403, 11.236], [6.774, 4.021, 6.407], [9.333, 6.546, 8.17], [6.37, 0.212, 15.437], [2.059, 8.61, 8.675], [1.754, 9.699, 11.111], [5.366, 3.629, 8.488], [9.431, 6.492, 9.786], [2.837, 3.448, 9.048], [5.092, 7.722, 9.444], [8.251, 4.642, 6.207], [4.333, 4.966, 10.771], [6.329, 7.541, 10.488], [3.794, 3.802, 18.101], [6.03, 10.327, 8.612], [4.247, 4.987, 6.444], [6.328, 0.228, 10.118], [10.263, 1.562, 8.695], [2.409, 8.48, 10.247], [8.074, 7.434, 7.615], [4.642, 2.486, 6.189], [9.298, 1.867, 5.922], [9.106, 3.44, 5.485], [7.431, 9.096, 17.736], [2.879, 0.58, 6.096], [5.462, 0.548, 14.145], [9.232, 5.979, 11.312], [4.71, 0.629, 8.071], [7.489, 8.835, 5.501], [4.171, 10.022, 14.191], [4.408, 0.924, 6.481], [1.967, 7.065, 10.864], [1.359, 0.562, 11.858], [7.22, 0.104, 7.558], [2.26, 5.38, 14.847], [5.75, 8.758, 8.374], [9.016, 5.047, 7.596], [2.831, 7.26, 6.54], [1.863, 1.846, 11.05], [1.768, 0.678, 13.415], [1.318, 0.357, 6.477], [1.547, 7.996, 7.267], [1.664, 3.225, 10.158], [0.026, 6.205, 12.266], [1.538, 4.438, 11.239], [7.268, 7.373, 6.182], [4.265, 6.544, 6.864], [0.74, 4.824, 15.054], [5.257, 3.793, 6.876], [1.049, 0.831, 8.014], [1.595, 5.914, 11.919], [5.643, 7.14, 6.222], [7.098, 10.354, 5.946], [5.153, 2.475, 10.752], [4.012, 8.535, 10.347], [0.276, 7.023, 7.55], [8.898, 0.377, 11.157], [2.323, 6.116, 13.374], [0.24, 2.934, 9.414], [8.124, 0.929, 5.284], [7.228, 8.16, 11.668], [2.148, 9.324, 20.099], [0.386, 1.899, 23.285], [0.387, 7.154, 23.283], [5.639, 3.052, 23.707], [0.025, 7.613, 15.952], [2.45, 5.246, 18.299], [9.14, 8.303, 23.708], [9.138, 9.738, 22.179], [1.464, 0.661, 17.626], [9.084, 9.188, 20.162], [2.132, 8.301, 23.709], [7.386, 7.155, 23.288], [7.386, 0.649, 21.699], [3.886, 0.649, 21.696], [2.137, 4.488, 22.186], [5.637, 8.303, 23.716], [9.137, 5.861, 23.657], [1.867, 7.022, 19.115], [3.78, 0.914, 16.831], [4.295, 6.272, 18.758], [0.402, 8.33, 19.661], [7.48, 8.136, 19.5], [7.237, 2.206, 19.848], [9.518, 4.535, 20.059], [7.39, 3.376, 21.892], [3.887, 5.9, 21.701], [0.39, 5.892, 21.704], [7.5, 3.666, 18.496], [0.388, 3.366, 21.894], [3.886, 7.151, 23.288], [5.634, 0.611, 23.653], [2.136, 9.736, 22.178], [9.505, 2.566, 14.376], [0.387, 8.616, 21.885], [2.139, 5.859, 23.658], [5.638, 4.492, 22.182], [2.114, 9.754, 15.945], [5.626, 4.686, 18.342], [2.003, 1.663, 19.23], [5.636, 9.74, 22.184], [9.14, 4.49, 22.185], [8.813, 5.28, 18.395], [6.201, 0.967, 18.677], [2.082, 4.206, 20.081], [10.398, 3.334, 16.188], [5.66, 8.798, 20.057], [2.135, 3.048, 23.714], [0.253, 9.554, 18.025], [3.887, 3.374, 21.897], [3.258, 4.135, 14.765], [9.008, 4.736, 16.489], [3.766, 8.039, 19.659], [5.547, 3.55, 20.098], [9.136, 0.609, 23.652], [3.888, 8.623, 21.899], [0.386, 0.642, 21.7], [3.99, 9.055, 17.992], [9.146, 1.95, 20.056], [7.386, 5.902, 21.704], [4.603, 1.921, 14.485], [5.212, 3.98, 14.673], [9.137, 3.051, 23.712], [5.635, 5.861, 23.656], [10.382, 1.936, 17.728], [7.387, 1.905, 23.281], [0.323, 2.918, 19.608], [7.386, 8.623, 21.897], [2.135, 0.606, 23.65], [3.886, 1.901, 23.282], [5.612, 10.204, 17.299], [9.427, 7.267, 18.534], [7.046, 6.255, 18.792], [8.817, 4.403, 11.394], [2.64, 6.246, 16.201], [5.888, 4.333, 16.415], [8.448, 5.095, 13.954], [1.367, 1.767, 15.76], [3.224, 8.137, 16.354], [9.523, 10.191, 15.584], [7.893, 1.671, 11.454], [3.617, 2.752, 19.847], [5.622, 5.928, 14.178], [9.597, 6.119, 15.105], [8.032, 7.514, 15.505], [2.969, 0.726, 15.102], [9.358, 8.765, 16.661], [5.962, 0.645, 12.637], [10.179, 0.556, 12.198], [8.388, 3.577, 13.098], [0.619, 4.346, 17.924], [5.192, 8.224, 15.903], [6.411, 8.499, 13.044], [10.428, 0.823, 14.282], [6.34, 7.519, 14.675]]}, "structure_after_r2SCAN": {"cell_angstrom": [10.5, 10.5, 29.0], "elements": "O O O O O O Si O O O O Si O Si O O O O O O Si Si O O O Si O O Si Si O O Si O O O Si Si O O O Si O Si O Si O O O O O Si Si Si O O Si Si O Si O Si O Si O O O Si O O O Si O Hf Hf O O Hf O Hf Hf O O Hf O O Hf O O O O O Hf Hf Hf O O O O O O Hf O Hf O O O Hf O Hf O Hf Hf Hf O O Hf O O O O O O Hf O O O O O O O O Hf O O O Hf Hf O O Hf Hf O O O O O O O Mg O O Mg O Mg O Nb Nb O O Nb O O O Mg Nb", "tags": "0111001010010010101010111001010000101100101101000110011100100100110111011222112211222222211111112221222212221112211111212111122211211221212221111111111111111111111111", "positions_angstrom": [[5.513, 0.102, 5.598], [9.538, 0.483, 9.668], [8.134, 6.843, 12.061], [8.195, 9.331, 11.32], [1.048, 9.253, 6.361], [4.401, 6.578, 8.486], [4.412, 3.692, 9.815], [0.268, 1.223, 5.556], [6.415, 3.052, 13.064], [9.171, 1.807, 7.542], [7.974, 6.078, 5.428], [6.141, 1.333, 11.246], [6.774, 4.021, 6.407], [9.333, 6.546, 8.17], [6.137, -0.025, 15.364], [2.059, 8.61, 8.675], [1.71, 9.573, 11.122], [5.366, 3.629, 8.488], [9.404, 6.494, 9.779], [2.837, 3.448, 9.048], [5.092, 7.714, 9.43], [8.251, 4.642, 6.207], [4.348, 4.856, 10.84], [6.333, 7.446, 10.434], [3.474, 3.622, 17.834], [6.03, 10.327, 8.612], [4.247, 4.987, 6.444], [6.339, 0.173, 10.118], [10.263, 1.562, 8.695], [2.4, 8.398, 10.236], [8.074, 7.434, 7.615], [4.642, 2.486, 6.189], [9.298, 1.867, 5.922], [9.106, 3.44, 5.485], [7.134, 8.892, 17.526], [2.879, 0.58, 6.096], [5.272, 0.34, 14.056], [9.164, 5.89, 11.261], [4.71, 0.629, 8.071], [7.489, 8.835, 5.501], [3.928, 9.896, 14.087], [4.408, 0.924, 6.481], [1.933, 6.962, 10.79], [1.3, 0.478, 11.767], [7.22, 0.104, 7.558], [2.051, 5.17, 14.699], [5.75, 8.758, 8.374], [9.016, 5.047, 7.596], [2.831, 7.26, 6.54], [1.828, 1.718, 10.911], [1.671, 0.689, 13.31], [1.318, 0.357, 6.477], [1.547, 7.996, 7.267], [1.662, 3.161, 10.126], [-0.033, 6.08, 12.203], [1.531, 4.32, 11.252], [7.268, 7.373, 6.182], [4.265, 6.544, 6.864], [0.526, 4.621, 14.85], [5.257, 3.793, 6.876], [1.049, 0.831, 8.014], [1.543, 5.823, 11.851], [5.643, 7.14, 6.222], [7.098, 10.354, 5.946], [5.063, 2.347, 10.683], [4.003, 8.476, 10.367], [0.276, 7.023, 7.55], [8.836, 0.283, 11.082], [2.222, 6.042, 13.321], [0.218, 2.938, 9.4], [8.124, 0.929, 5.284], [7.198, 8.07, 11.629], [1.805, 9.17, 19.828], [0.044, 1.732, 23.024], [0.044, 6.987, 23.022], [5.296, 2.886, 23.445], [-0.212, 7.437, 15.743], [2.139, 5.076, 18.077], [8.798, 8.137, 23.447], [8.795, 9.572, 21.918], [1.146, 0.451, 17.432], [8.751, 8.996, 19.916], [1.789, 8.135, 23.448], [7.044, 6.989, 23.027], [7.043, 0.483, 21.437], [3.543, 0.483, 21.435], [1.794, 4.321, 21.925], [5.294, 8.136, 23.454], [8.794, 5.695, 23.395], [1.544, 6.83, 18.933], [3.553, 0.772, 16.75], [3.975, 6.082, 18.546], [0.069, 8.141, 19.428], [7.156, 7.927, 19.268], [6.923, 2.076, 19.606], [9.153, 4.349, 19.806], [7.047, 3.209, 21.63], [3.544, 5.734, 21.44], [0.047, 5.726, 21.442], [7.156, 3.48, 18.191], [0.046, 3.2, 21.633], [3.543, 6.985, 23.026], [5.291, 0.445, 23.392], [1.793, 9.57, 21.917], [9.293, 2.384, 14.178], [0.044, 8.45, 21.624], [1.797, 5.693, 23.396], [5.296, 4.326, 21.921], [1.856, 9.674, 15.744], [5.298, 4.518, 18.056], [1.678, 1.484, 19.022], [5.294, 9.574, 21.923], [8.798, 4.324, 21.924], [8.478, 5.094, 18.132], [5.882, 0.767, 18.539], [1.763, 4.023, 19.844], [10.121, 3.148, 15.982], [5.328, 8.632, 19.767], [1.792, 2.882, 23.453], [-0.077, 9.358, 17.799], [3.544, 3.208, 21.636], [3.033, 3.912, 14.558], [8.747, 4.557, 16.246], [3.42, 7.852, 19.41], [5.225, 3.419, 19.847], [8.793, 0.442, 23.391], [3.545, 8.457, 21.638], [0.043, 0.476, 21.439], [3.647, 8.824, 17.728], [8.818, 1.778, 19.822], [7.043, 5.735, 21.443], [4.482, 1.758, 14.391], [4.993, 3.852, 14.346], [8.794, 2.884, 23.45], [5.292, 5.694, 23.395], [10.059, 1.729, 17.508], [7.044, 1.739, 23.02], [0.0, 2.735, 19.368], [7.043, 8.457, 21.636], [1.793, 0.44, 23.389], [3.543, 1.735, 23.021], [5.317, 9.979, 17.184], [9.109, 7.072, 18.304], [6.716, 6.07, 18.516], [8.734, 4.32, 11.26], [2.382, 6.039, 16.054], [5.581, 4.264, 16.105], [8.188, 4.918, 13.79], [1.139, 1.637, 15.625], [2.91, 7.989, 16.033], [9.276, 9.98, 15.331], [7.837, 1.565, 11.455], [3.299, 2.583, 19.579], [5.388, 5.771, 13.819], [9.39, 5.936, 14.887], [7.779, 7.267, 15.378], [2.801, 0.699, 15.011], [9.069, 8.566, 16.418], [5.838, 0.478, 12.576], [10.128, 0.438, 12.097], [8.209, 3.418, 12.899], [0.312, 4.153, 17.712], [4.898, 7.951, 15.664], [6.326, 8.41, 12.967], [10.293, 0.657, 14.144], [6.109, 7.294, 14.493]]}, "run_times": ["melt and quench of 2 cells with the learned potential PET-MAD, 64 runs (166 atoms): 3,460 to 5,289 s each on 4 vCPUs (AMD EPYC).", "r²SCAN relaxation, 128 runs (166 atoms): 103 to 1,461 s each on 16 vCPUs (AMD EPYC, Intel Xeon).", "HSE06 single point, 4 runs (166 atoms): 423 to 511 s each on 16 vCPUs (AMD EPYC)."]}